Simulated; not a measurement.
{"material": "amorphous Si₅₀Al₂₉Hf₂₁ oxide", "nominal_atomic_percent": {"Al": 10.16, "Hf": 7.36, "O": 64.97, "Si": 17.51}, "how_its_cells_were_made": "The learned potential PET-MAD-S 1.6 cooled 6 melts of about 98 atoms (starting temperature 3700 to 4500 K) at 81 to 99 K/ps, with its pressure corrected to DFT's, to 45% of their starting temperature, and then to 300 K in a few ps. VASP, in r²SCAN+rVV10 without spin, then relaxed each glass's atoms and volume at 0 K. Springs kept the hot anions from pairing. So fast a quench leaves more disorder than a real glass has, and the composition may really crystallise or unmix.", "cell": "Number 4 of 6. One cell's values scatter about the glass's.", "atoms_in_the_cell": {"Al": 10, "Hf": 7, "O": 63, "Si": 17}, "structure": {"method": "A learned potential's quench, last relaxed in r²SCAN+rVV10 by our DFT code.", "cubic_cell_side_angstrom": 10.811, "positions_angstrom": {"Al": [[9.21, 6.46, 2.34], [7.24, 8.26, 2.72], [6.67, 2.01, 8.24], [8.54, 3.35, 10.44], [9.55, 7.99, 7.78], [3.82, 3.96, 5.89], [6.67, 5.4, 3.95], [0.09, 4.64, 1.18], [10.49, 7.6, 4.98], [9.42, 3.75, 4.16]], "Hf": [[3.22, 4.83, 1.4], [3.71, 0.73, 4.98], [0.58, 10.43, 7.42], [1.03, 7.37, 1.64], [2.23, 9.98, 0.5], [8.49, 0.03, 9.22], [3.88, 2.06, 10.43]], "O": [[4.61, 1.95, 3.76], [1.57, 8.13, 10.45], [5.98, 4.18, 2.93], [2.5, 10.1, 6.59], [8.91, 0.18, 2.11], [0.74, 6.28, 5.37], [8.44, 7.09, 8.73], [3.45, 4.26, 10.19], [4.11, 10.73, 10.56], [0.1, 6.28, 9.27], [0.59, 8.24, 7.94], [9.83, 4.74, 2.71], [3.76, 4.24, 7.58], [8.74, 2.69, 1.18], [3.04, 8.52, 1.63], [4.46, 6.3, 1.42], [1.62, 5.62, 0.61], [7.95, 2.0, 9.47], [5.2, 10.75, 5.91], [6.99, 5.34, 7.42], [2.64, 2.44, 5.56], [10.41, 7.43, 3.26], [7.01, 0.33, 7.72], [4.95, 9.65, 8.33], [8.65, 8.45, 1.68], [9.04, 7.54, 6.05], [0.41, 9.45, 1.61], [0.34, 1.28, 0.68], [2.07, 6.23, 2.95], [10.22, 6.36, 0.94], [2.65, 6.43, 8.7], [0.5, 1.07, 6.1], [9.57, 9.96, 10.56], [1.43, 3.44, 1.72], [10.4, 1.19, 8.78], [2.63, 0.97, 1.46], [6.82, 8.74, 6.77], [4.41, 3.0, 1.38], [5.53, 4.2, 5.5], [9.44, 9.75, 7.75], [8.0, 4.57, 4.98], [7.53, 6.46, 2.77], [5.15, 2.1, 9.02], [0.08, 3.5, 5.07], [9.4, 4.65, 8.06], [1.08, 1.59, 3.52], [2.74, 10.13, 4.06], [6.62, 1.63, 2.18], [1.4, 10.53, 9.49], [0.52, 9.11, 5.41], [6.47, 6.74, 5.09], [2.83, 7.73, 5.05], [6.8, 10.18, 10.17], [3.1, 5.04, 4.82], [4.87, 8.3, 10.57], [10.32, 3.93, 10.38], [2.07, 2.1, 9.69], [7.26, 2.79, 6.87], [8.74, 2.23, 3.73], [1.31, 4.19, 8.41], [7.66, 4.78, 9.98], [7.72, 8.9, 4.26], [5.62, 8.58, 2.27]], "Si": [[10.73, 4.72, 8.96], [4.55, 7.91, 1.31], [6.95, 4.21, 6.26], [2.16, 9.19, 5.26], [1.33, 1.82, 1.94], [2.15, 6.28, 4.61], [5.28, 9.72, 9.92], [0.99, 2.21, 5.08], [8.06, 5.53, 8.61], [0.75, 1.22, 9.89], [7.44, 7.94, 5.51], [2.83, 4.79, 8.73], [5.96, 10.04, 7.13], [9.58, 9.74, 1.34], [1.33, 7.3, 9.09], [8.27, 1.67, 2.32], [5.49, 2.69, 2.63]]}}, "density": {"method": "The volume that VASP's r²SCAN+rVV10 gave after the learned potential's quench.", "known_error": "It was 4% from the measured density (root mean square) in 45 oxide glasses and dense films.", "g_per_cm3": 3.95}, "thermal_conductivity": {"method": "Calculated by the harmonic theory of Allen and Feldman, in r²SCAN+rVV10 without spin, by our plane-wave PAW DFT code. That relaxed the cell's atoms again at its volume, to 0.003 eV/Å, and found its force constants by perturbation theory, at 500 eV and Γ. They were interpolated to 4×4×4 wavevectors, with the long-ranged forces of the Born charges. A mode's diffusivity sums its couplings to the others by the heat flux, and we gave that sum's delta function a Gaussian's standard deviation of 1.5 meV, which is four spacings of the lower half of the modes. The modes have Bose–Einstein statistics, and the structure is frozen at every temperature. Anharmonicity, the long free paths of sound waves, any electrons' heat and a film's interfaces are left out.", "known_error": "It usually reads low, and it failed its check on films. For about 55 bulk oxide glasses at room temperature, it gave a median 0.8 of the measured value, and 0.65 to 1.1 for eight in ten. About a quarter of those were measured as diffusivities, which we multiplied by our own heat capacities. For 19 oxide and nitride films the median was 0.8 too, but that range was 0.5 to 1.6, and it predicted the changes between one laboratory's films no better than assuming none. In–Zn and In–Ga–Zn oxides read 0.45 to 0.75, and no oxide of Hf or Zr could be checked. Other temperatures are nearly unchecked, and the cold values can be much lower still, as Si₃N₄'s was at 100 K.", "at_300_k_w_per_m_k": 0.729, "along_x_y_and_z_at_300_k_w_per_m_k": [0.7, 0.76, 0.726], "by_temperature_w_per_m_k": {"100 K": 0.354, "150 K": 0.491, "200 K": 0.592, "250 K": 0.669, "300 K": 0.729, "400 K": 0.811, "500 K": 0.863, "600 K": 0.897}}, "dielectric_response": {"method": "Perturbation theory in r²SCAN+rVV10 by our DFT code, on a shifted 2×2×2 mesh, with the ions' part from the harmonic modes at Γ. One soft mode can dominate that part in a cell.", "known_error": "These weren't themselves checked against measurements. In 356 oxide cells both constants were a median 2% above those of a method in VASP, whose static constant erred by about 25% against measured oxides. That one was 1.6 to 1.8 times too high for five of nine films with much La or Zr, and only 0.4 to 0.6 of the four highest measured constants, those of Nb₂O₅, SrTa₂O₆, LaLuO₃ and a bismuth borate.", "electronic_dielectric_constant": 2.73, "static_dielectric_constant": 7.66, "mean_born_charges_e": {"Al": 2.77, "Hf": 4.43, "O": -1.82, "Si": 3.27}}, "run_times": ["r²SCAN+rVV10 relaxation, perturbation theory with a field and Allen–Feldman sums in our DFT code (97 atoms): 416 s on 16 vCPUs (AMD EPYC)."]}